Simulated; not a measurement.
{"formula": "DyZnPO", "space_group": "R-3m", "property": "band gap under pressure", "method": {"name": "r²SCAN, from cells of slightly less and more volume with the shape and atoms relaxed, at 0 K", "program": "our DFT code", "known_error": "In our tests of r²SCAN on nine mostly stiff crystals without moments, the gap's dE/d ln V was on average 1.0 eV from the measured one and its dE/dP 7 meV per GPa, though a soft crystal's error per GPa can be many times that; none of those tests used our PAW files with 4f in the core."}, "notes": ["With 4f held in the core, the band edges are those of the other electrons, and the real crystal may have a 4f level between them.", "The remaining notes are on the crystal's structure and ground state.", "Dy is calculated as trivalent, with its 4f electrons held in the core, so their moment and levels are left out. Its PAW file is pslibrary's, regenerated with an added f projector that was set by agreement with VASP.", "The gap in r²SCAN is typically 20 to 30% too narrow, by our tests."], "caution": "The crystal's structure or ground state is in some doubt; see the notes after the results.", "values": {"gap_slope_with_pressure_meV_per_GPa": 14.1, "gap_slope_with_log_volume_eV": -1.57, "least_direct_gap_slope_with_log_volume_eV": -1.75, "hydrostatic_bulk_modulus_GPa": 111}, "structure": {"cell": {"a": 3.869, "c": 30.236}, "sites": [["Dy", "6c", 0, 0, 0.1203], ["Zn", "6c", 0, 0, 0.3037], ["P", "6c", 0, 0, 0.3879], ["O", "6c", 0, 0, 0.1945]], "relaxed_in": "r²SCAN", "starting_structure": "a calculated one from the Materials Project"}, "ground_state": {"method": "r²SCAN", "program": "our DFT code", "energy_above_hull_meV_per_atom": 0, "band_gap_eV": 1.52, "magnetic_order_without_4f_moments": "none"}, "notes_on_the_results": {"notes": ["With 2% less and more volume (steps of 0.02 in ln V), and the shape and atoms relaxed, the pressure changes by +2.33 and −2.12 GPa, which is a bulk modulus of 111 GPa. Each 1% of volume changes a by 0.31% and c by 0.38%.", "The r²SCAN gap changes by +29 meV when squeezed and by −34 meV when stretched, so dE/d ln V is −1.57 eV and dE/dP is 14.1 meV per GPa.", "The least direct gap changes by +33 meV when squeezed and by −38 meV when stretched, so its dE/d ln V is −1.75 eV and its dE/dP is 15.8 meV per GPa.", "The remaining notes are on the crystal's structure and ground state.", "Learned potentials relaxed some other structures of this formula and put them higher, and DFT didn't calculate them, so one may still be lower."]}, "run_times": {"this_property": ["Our DFT code, r²SCAN relaxation in a fixed cell, 5 runs (8 atoms, 432 k-points): from 7 s (2 steps) to 11 s (4 steps) on 16 vCPUs (AMD EPYC), summing to 47 s.", "Our DFT code, r²SCAN single point with band energies, 3 runs (8 atoms, 100 k-points, bands at 40 k-points): 9 s each on 4 vCPUs (AMD EPYC), summing to 27 s.", "Together these used 14 vCPU-minutes."]}}